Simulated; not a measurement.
{"material": "amorphous Al₀.₉Sr₀.₁O₀.₈₈N₀.₃₈ on GaN", "family": "amorphous insulators on GaN and silicon carbide", "design": {"channel": "GaN", "host": "Al", "guest": "Sr", "share": 0.1, "nitrogen": 0.3}, "what": "one cell of amorphous Al₀.₉Sr₀.₁O₀.₈₈N₀.₃₈", "formula": "Al52Sr6N22O51", "method": "Quenched from the melt with the learned potential PET-MAD, which also gave the vibrations, and relaxed with its cell in r²SCAN (our DFT code). The gap with vibrations is from one snapshot, so its difference from the gap at rest is noisy. A gap is at Γ. It passes over one filled level for every 20 anions, and up to as many empty ones that are spread over fewer than ten atoms. The optical permittivity is from r²SCAN in VASP.", "check_against_measurements": {"summary": "Barriers for holes were compared with 18 photoemission values from three groups, mostly of simple oxides on GaN. A change of insulator within one group's values was 0.63 eV off, against 1.03 eV for predicting no change, but among the metal oxides alone it was hardly better than predicting no change. Barriers for electrons failed the same check (1.6 eV off, no better than no change), and oxynitrides, the interface's own dipole and the other properties are unchecked.", "properties": {"barrier for holes": {"bar": "missed, with an error in a change of 0.63 eV, where 0.5 was allowed and predicting no change gives 1.03", "least_change_taken_as_resolved": "0.65 eV"}}, "failed": {"barrier for electrons": "an error in a change of 1.63 eV, against a bar of 0.50 and 1.60 for predicting no change"}}, "known_limit": "Against 12 measured cases on GaN and SiC, ten of this method's conduction edges were within about 0.8 eV, as often high as low. MgO's was about 3 eV too low, and that of an oxide of Al and Ti 1.5 eV too high. So a change in the barrier for electrons between insulators was no better than predicting none.", "caveats": ["By our own rule, a cell is partly crystallised if its cations' strongest Bragg peak is over half a perfect crystal's. Glassy ones have 0.15 to 0.4 of it, and some lie between.", "The hybrid's gaps of these glasses can miss those of real films by about 2 eV either way. Silica's is 9.9 eV against a measured 8.9 (Afanas'ev and Stesmans, 2000), and MgO's barriers on GaN are 2.3 eV for holes and 0.1 for electrons, against a measured 1.2 and 2.8 (Supardan and colleagues, 2019)."], "quench_ps": 13.8, "partly_crystallised": false, "gap_ev": {"r2scan": 3.125, "hse06": 3.969, "dielectric_dependent_pbe0": 5.44, "dielectric_dependent_pbe0_with_vibrations": 5.277}, "cations": {"Al": {"anions_around": 4.115, "median_bond_angstrom": 1.821}, "Sr": {"anions_around": 5.5, "median_bond_angstrom": 2.617}}, "largest_force_left_ev_angstrom": 0.06, "structure_from_learned_potential": {"lattice_angstrom": [[12.092, 0.0, 0.0], [0.0, 12.092, 0.0], [0.0, 0.0, 12.092]], "sites_fractional": [["Al", 0.6651, 0.7168, 0.1039], ["Al", 0.9337, 0.3107, 0.9478], ["Al", 0.3686, 0.8731, 0.7668], ["O", 0.1423, 0.8387, 0.9762], ["O", 0.5929, 0.2248, 0.6791], ["Al", 0.7302, 0.958, 0.0077], ["Al", 0.3717, 0.4494, 0.8363], ["Al", 0.2143, 0.7568, 0.6436], ["Al", 0.061, 0.4519, 0.1298], ["O", 0.345, 0.2425, 0.1599], ["O", 0.383, 0.4191, 0.4999], ["Al", 0.6486, 0.2355, 0.5353], ["O", 0.0807, 0.2808, 0.8564], ["N", 0.2013, 0.413, 0.104], ["O", 0.8465, 0.9981, 0.0962], ["N", 0.5336, 0.5007, 0.3269], ["N", 0.965, 0.1643, 0.0003], ["O", 0.0928, 0.6125, 0.8683], ["Al", 0.186, 0.9479, 0.4697], ["O", 0.4323, 0.717, 0.3548], ["Al", 0.4411, 0.6782, 0.9463], ["O", 0.3025, 0.9913, 0.8642], ["Al", 0.0343, 0.2561, 0.3424], ["N", 0.2258, 0.8037, 0.7867], ["O", 0.6807, 0.6941, 0.3898], ["Al", 0.6423, 0.5985, 0.6489], ["Sr", 0.7441, 0.1368, 0.7884], ["N", 0.9198, 0.7614, 0.4786], ["O", 0.4406, 0.1261, 0.9898], ["Al", 0.9319, 0.9111, 0.4522], ["O", 0.4383, 0.501, 0.1286], ["Sr", 0.4048, 0.1639, 0.7756], ["O", 0.2863, 0.5823, 0.2413], ["Al", 0.1977, 0.8716, 0.1073], ["O", 0.3325, 0.3375, 0.9191], ["Sr", 0.4118, 0.9056, 0.2717], ["Al", 0.0606, 0.7028, 0.5], ["Al", 0.4432, 0.6088, 0.2568], ["N", 0.3028, 0.6523, 0.9987], ["O", 0.4695, 0.5532, 0.8682], ["Al", 0.7765, 0.4576, 0.5115], ["Al", 0.919, 0.6826, 0.1418], ["O", 0.7616, 0.1548, 0.5785], ["O", 0.5397, 0.8562, 0.493], ["Al", 0.8192, 0.9055, 0.2056], ["Al", 0.5444, 0.4253, 0.1944], ["O", 0.5257, 0.0728, 0.2159], ["O", 0.159, 0.0471, 0.5753], ["O", 0.7784, 0.6591, 0.1809], ["Al", 0.1938, 0.711, 0.9108], ["Al", 0.723, 0.3214, 0.1425], ["Al", 0.0838, 0.1472, 0.9049], ["O", 0.3287, 0.9576, 0.4491], ["Al", 0.1567, 0.6522, 0.2639], ["Al", 0.9636, 0.5732, 0.9282], ["Al", 0.8736, 0.1182, 0.2944], ["N", 0.8361, 0.5246, 0.3852], ["Al", 0.9785, 0.5224, 0.3266], ["O", 0.7706, 0.5996, 0.581], ["O", 0.0904, 0.6042, 0.3943], ["Al", 0.6104, 0.7944, 0.8592], ["O", 0.4356, 0.9762, 0.6799], ["O", 0.8413, 0.3879, 0.6205], ["Al", 0.8983, 0.1353, 0.5424], ["N", 0.835, 0.9761, 0.3409], ["O", 0.1624, 0.8134, 0.515], ["Al", 0.2972, 0.5322, 0.0956], ["O", 0.0781, 0.027, 0.8081], ["Al", 0.1539, 0.2009, 0.5647], ["Al", 0.1722, 0.9225, 0.8581], ["O", 0.0263, 0.3878, 0.278], ["Al", 0.4705, 0.1776, 0.1228], ["Al", 0.4147, 0.9018, 0.5543], ["N", 0.6047, 0.6852, 0.9697], ["N", 0.7704, 0.1875, 0.2112], ["O", 0.8636, 0.3174, 0.8119], ["Al", 0.1644, 0.3513, 0.7574], ["O", 0.9158, 0.1999, 0.4122], ["N", 0.2494, 0.2651, 0.6593], ["O", 0.6913, 0.4602, 0.1785], ["O", 0.9338, 0.8138, 0.211], ["Al", 0.8115, 0.6645, 0.449], ["O", 0.5694, 0.6678, 0.1979], ["N", 0.0491, 0.4293, 0.6994], ["O", 0.6431, 0.6969, 0.754], ["N", 0.2593, 0.4831, 0.742], ["O", 0.7047, 0.8987, 0.8776], ["O", 0.9776, 0.4429, 0.0042], ["Al", 0.6238, 0.169, 0.2668], ["Al", 0.0577, 0.883, 0.2542], ["O", 0.0922, 0.9741, 0.1455], ["N", 0.0918, 0.6669, 0.6409], ["Al", 0.8114, 0.4477, 0.7568], ["Al", 0.2655, 0.2876, 0.0421], ["Al", 0.5155, 0.4714, 0.4702], ["O", 0.8685, 0.5621, 0.819], ["O", 0.7108, 0.0976, 0.9757], ["O", 0.9176, 0.6863, 0.0005], ["Al", 0.9581, 0.3211, 0.6873], ["Al", 0.3275, 0.3933, 0.6303], ["O", 0.6998, 0.8603, 0.1193], ["O", 0.0111, 0.1582, 0.2354], ["O", 0.3219, 0.9418, 0.0952], ["O", 0.1508, 0.2476, 0.4254], ["O", 0.8018, 0.301, 0.0237], ["Sr", 0.8998, 0.729, 0.7054], ["N", 0.6336, 0.3906, 0.5331], ["Sr", 0.2866, 0.3672, 0.3112], ["Sr", 0.6856, 0.9841, 0.484], ["O", 0.4465, 0.3814, 0.7229], ["Al", 0.684, 0.5805, 0.2743], ["Al", 0.1208, 0.5523, 0.7282], ["O", 0.4622, 0.8032, 0.8579], ["N", 0.0072, 0.1918, 0.6318], ["Al", 0.5838, 0.3704, 0.684], ["N", 0.6617, 0.4782, 0.7561], ["N", 0.1929, 0.1427, 0.0141], ["Al", 0.3192, 0.0504, 0.0003], ["O", 0.5398, 0.6045, 0.546], ["Al", 0.0683, 0.1117, 0.1084], ["Al", 0.0389, 0.0435, 0.663], ["Al", 0.5433, 0.718, 0.4449], ["N", 0.0265, 0.5874, 0.1932], ["N", 0.9205, 0.9863, 0.5845], ["Al", 0.8215, 0.1473, 0.0615], ["N", 0.5738, 0.2815, 0.168], ["N", 0.1774, 0.7958, 0.2354], ["O", 0.616, 0.1653, 0.4134], ["O", 0.3577, 0.7886, 0.627], ["O", 0.0624, 0.9502, 0.3843], ["Al", 0.6141, 0.5784, 0.8607]]}, "structure_after_r2scan": {"lattice_angstrom": [[12.031, -0.075, -0.025], [-0.075, 12.126, 0.133], [-0.025, 0.133, 12.072]], "sites_fractional": [["Al", 0.6654, 0.7166, 0.1016], ["Al", 0.934, 0.3104, 0.9473], ["Al", 0.3682, 0.8737, 0.7665], ["O", 0.1426, 0.837, 0.9779], ["O", 0.5917, 0.2253, 0.6798], ["Al", 0.7285, 0.9599, 0.0091], ["Al", 0.3727, 0.4492, 0.8353], ["Al", 0.214, 0.7571, 0.6447], ["Al", 0.0599, 0.4503, 0.1318], ["O", 0.3434, 0.2388, 0.1611], ["O", 0.3816, 0.421, 0.4985], ["Al", 0.6477, 0.2363, 0.5365], ["O", 0.0802, 0.2809, 0.8555], ["N", 0.1999, 0.4099, 0.1058], ["O", 0.845, 0.9995, 0.0984], ["N", 0.5365, 0.4999, 0.3262], ["N", 0.9642, 0.1648, 0.0009], ["O", 0.0942, 0.6115, 0.8689], ["Al", 0.1864, 0.9505, 0.4705], ["O", 0.4331, 0.7142, 0.3525], ["Al", 0.4431, 0.6753, 0.945], ["O", 0.3032, 0.9926, 0.8642], ["Al", 0.0335, 0.2553, 0.342], ["N", 0.223, 0.8065, 0.7865], ["O", 0.681, 0.696, 0.3872], ["Al", 0.6438, 0.5999, 0.6484], ["Sr", 0.7404, 0.1334, 0.7893], ["N", 0.9217, 0.7624, 0.4787], ["O", 0.4411, 0.1281, 0.9908], ["Al", 0.9314, 0.912, 0.4525], ["O", 0.437, 0.4981, 0.1301], ["Sr", 0.4035, 0.1649, 0.7742], ["O", 0.286, 0.5803, 0.2405], ["Al", 0.196, 0.8723, 0.1086], ["O", 0.3343, 0.3387, 0.9219], ["Sr", 0.412, 0.9044, 0.2717], ["Al", 0.062, 0.7031, 0.4993], ["Al", 0.4438, 0.607, 0.2558], ["N", 0.3043, 0.65, 0.9978], ["O", 0.4717, 0.5529, 0.8673], ["Al", 0.7752, 0.4599, 0.5108], ["Al", 0.9203, 0.6838, 0.1398], ["O", 0.7602, 0.154, 0.58], ["O", 0.5395, 0.8543, 0.4924], ["Al", 0.8176, 0.9038, 0.2072], ["Al", 0.546, 0.425, 0.1947], ["O", 0.5249, 0.0727, 0.2189], ["O", 0.1588, 0.0478, 0.5763], ["O", 0.7791, 0.6593, 0.1785], ["Al", 0.1945, 0.7114, 0.9119], ["Al", 0.7233, 0.3218, 0.1427], ["Al", 0.0824, 0.1474, 0.905], ["O", 0.3298, 0.9597, 0.4489], ["Al", 0.1577, 0.6509, 0.2643], ["Al", 0.964, 0.573, 0.929], ["Al", 0.8732, 0.1162, 0.2939], ["N", 0.8341, 0.5276, 0.3834], ["Al", 0.9774, 0.5226, 0.3264], ["O", 0.7713, 0.5998, 0.5796], ["O", 0.0889, 0.6044, 0.395], ["Al", 0.6121, 0.7952, 0.8566], ["O", 0.4368, 0.9765, 0.6783], ["O", 0.8407, 0.3881, 0.6191], ["Al", 0.8967, 0.1347, 0.5439], ["N", 0.834, 0.9741, 0.3413], ["O", 0.1635, 0.8152, 0.5153], ["Al", 0.2963, 0.5297, 0.096], ["O", 0.0761, 0.0263, 0.8103], ["Al", 0.154, 0.2018, 0.5656], ["Al", 0.1725, 0.9231, 0.8596], ["O", 0.0215, 0.3879, 0.2786], ["Al", 0.4698, 0.1776, 0.124], ["Al", 0.4156, 0.9013, 0.5543], ["N", 0.6074, 0.6843, 0.9666], ["N", 0.7699, 0.1874, 0.2117], ["O", 0.8628, 0.3161, 0.8116], ["Al", 0.1637, 0.352, 0.7556], ["O", 0.9149, 0.197, 0.4116], ["N", 0.2486, 0.2668, 0.6602], ["O", 0.6933, 0.46, 0.1783], ["O", 0.9329, 0.8132, 0.2109], ["Al", 0.8123, 0.6665, 0.4468], ["O", 0.5689, 0.6663, 0.1945], ["N", 0.047, 0.4301, 0.6991], ["O", 0.6453, 0.6991, 0.7512], ["N", 0.2598, 0.4832, 0.7401], ["O", 0.7037, 0.9032, 0.8775], ["O", 0.9781, 0.4419, 0.0047], ["Al", 0.6236, 0.1693, 0.268], ["Al", 0.0574, 0.8817, 0.2564], ["O", 0.0919, 0.9739, 0.1464], ["N", 0.0915, 0.6666, 0.6414], ["Al", 0.814, 0.4481, 0.7553], ["Al", 0.265, 0.2871, 0.0431], ["Al", 0.5156, 0.4723, 0.4701], ["O", 0.8692, 0.562, 0.8189], ["O", 0.7088, 0.0989, 0.9777], ["O", 0.9199, 0.6866, 0.9981], ["Al", 0.9569, 0.3195, 0.6866], ["Al", 0.3272, 0.3956, 0.63], ["O", 0.6975, 0.8599, 0.1192], ["O", 0.0127, 0.1587, 0.2354], ["O", 0.3218, 0.9417, 0.0954], ["O", 0.151, 0.2475, 0.425], ["O", 0.8021, 0.3017, 0.0244], ["Sr", 0.9049, 0.7316, 0.7052], ["N", 0.6329, 0.3912, 0.5334], ["Sr", 0.2922, 0.362, 0.3113], ["Sr", 0.6845, 0.9855, 0.4859], ["O", 0.447, 0.3821, 0.7227], ["Al", 0.6853, 0.5794, 0.2737], ["Al", 0.1213, 0.5515, 0.7293], ["O", 0.4631, 0.8025, 0.8567], ["N", 0.0068, 0.1908, 0.6329], ["Al", 0.5844, 0.3707, 0.6844], ["N", 0.6629, 0.4793, 0.7555], ["N", 0.1927, 0.1421, 0.0134], ["Al", 0.3194, 0.0515, 0.0001], ["O", 0.5404, 0.6043, 0.5452], ["Al", 0.0675, 0.1111, 0.1085], ["Al", 0.038, 0.0422, 0.6639], ["Al", 0.5441, 0.718, 0.4429], ["N", 0.028, 0.5869, 0.1914], ["N", 0.9193, 0.9853, 0.5848], ["Al", 0.8197, 0.149, 0.0632], ["N", 0.5735, 0.282, 0.1682], ["N", 0.1768, 0.7952, 0.2373], ["O", 0.6142, 0.1672, 0.4151], ["O", 0.358, 0.789, 0.6297], ["O", 0.063, 0.9517, 0.3839], ["Al", 0.6171, 0.5787, 0.8595]]}, "run_times": ["r²SCAN and HSE06 on the channel's crystal in our DFT code (4 atoms): 11 s on 16 vCPUs (Intel Xeon).", "melt, quench and vibrations of the glass with PET-MAD, 6 runs (131 atoms): 1,914 to 2,670 s each on 4 vCPUs (AMD EPYC).", "r²SCAN relaxation of the glass in our DFT code, 6 runs (131 atoms): 128 to 364 s each on 16 vCPUs (Intel Xeon).", "levels of the glass in our DFT code, once with HSE06 and twice with dielectric-dependent PBE0, 6 runs (131 atoms): 288 to 457 s each on 16 vCPUs (Intel Xeon).", "melt and quench of the insulator on the channel with PET-MAD, 10 runs (309 atoms): 590 to 2,014 s each on 16 vCPUs (AMD EPYC, Intel Xeon).", "r²SCAN relaxation of the stack in our DFT code, 10 runs (399 atoms): 454 to 1,066 s each on 16 vCPUs (Intel Xeon)."]}